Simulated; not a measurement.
{"formula": "VRh4Zn2In", "space_group": "P4/mmm", "property": "plasma frequency and Fermi velocity", "method": {"name": "r²SCAN", "program": "The DFT code and BoltzTraP2 26.3.1", "known_error": "In our tests on 28 metals, its plasma frequencies missed the measured ones by 13% in the median and were mostly too high, most of all in the magnets Fe and FeSn, at 1.7 and 2.6 times the measured."}, "notes": ["BoltzTraP2 interpolated the bands from 168 irreducible k-points. The sums over the Fermi surface are at 300 K, without spin–orbit coupling. The plasma frequency is Drude's, unscreened. All electrons are taken to have one mean free path λ, which isn't calculated. Correlations that make electrons heavier are left out."], "values": {"plasma_frequency_eV": 3.05, "rms_fermi_velocity_1e5_m_per_s": 4.03, "resistivity_times_mean_free_path_1e-16_ohm_m2": 22.8, "lowest_plasma_frequency_eV": 2.85, "highest_plasma_frequency_eV": 3.42, "resistivity_times_mean_free_path_along_best_axis_1e-16_ohm_m2": 18.1, "resistivity_times_mean_free_path_along_worst_axis_1e-16_ohm_m2": 26.2}, "structure": {"cell": {"a": 4.244, "c": 6.27}, "sites": [["V", "1a", 0, 0, 0], ["Rh", "4i", 0, 0.5, 0.2357], ["Zn", "1b", 0, 0, 0.5], ["Zn", "1c", 0.5, 0.5, 0], ["In", "1d", 0.5, 0.5, 0.5]], "relaxed_in": "r²SCAN", "starting_structure": "a calculated one from the Open Quantum Materials Database"}, "ground_state": {"method": "r²SCAN", "program": "dft", "energy_above_hull_meV_per_atom": 17, "magnetic_order": "none"}, "notes_on_the_results": {"notes": ["The plasma frequency is 2.85 eV in the ab plane and 3.42 along c, with a root mean square of 3.05. On their own k-mesh, these sums have 0.31 states per eV and atom at the Fermi level.", "The resistivity times λ is 26.2 × 10⁻¹⁶ Ω m² in the ab plane and 18.1 along c, with a harmonic mean of 22.8."]}, "run_times": {"this_property": ["r²SCAN single point with band energies, 2 runs (8 atoms, 392 k-points): 14 s (bands at 75 k-points) and 15 s (bands at 168 k-points) on 4 vCPUs (AMD EPYC).", "r²SCAN single point with band energies (8 atoms, 392 k-points, bands at 320 k-points): 10 s on 16 vCPUs (AMD EPYC).", "BoltzTraP2, band interpolation and Boltzmann transport, 2 runs (8 atoms, 8 bands): 6 s (75 irreducible k-points) and 6 s (168 irreducible k-points) on 4 vCPUs (AMD EPYC).", "Together these used 5.4 vCPU-minutes."]}}